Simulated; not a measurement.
{"material": "amorphous SiO₂/largely crystalline HfO₂ with an oxide layer of 50% P and 50% Yb, at 3.6×10¹⁴ cations/cm²", "family": "thinner and thicker dipole layers between amorphous silica and largely crystalline hafnia", "design": {"dopant": "P", "codopant": "Yb", "share": 50, "cations": 4}, "added_cations_1e14_per_cm2": {"P": 1.81, "Yb": 1.81}, "method": "Learned potentials made this structure. NEP89 quenched the two films, and PET-MAD relaxed them, and then, with every mass set to 25 u, melted the middle of the stack at 5000 K, held it at 3200 K for 4.5 ps, cooled it to 1400 K in 9 ps and then to 100 K, and relaxed it. r²SCAN in VASP at 420 eV (PAW, Γ point, dipole correction) then relaxed it for up to 12 steps, towards 0.12 eV/Å. Atoms tagged 0 stayed where the potentials put them, and those tagged 2 moved as one body. A threshold shift is the vacuum step of a blank, which is the same stack with a layer of HfO₂, less this stack's. The learned potential is poor for open 4f shells, so it melted Lu in place of Yb, and only the DFT relaxation tells the two apart. There Yb is trivalent, with its 4f electrons held in the core, so their levels are left out of the gap. In trials with P alone, at eight cations a cell, no chain of bonds joined the silica to the hafnia in 3 of 16 cells. The shift of such a cell is that of two separate faces with the oxide between them, and not of a bonded gate stack. Our DFT code has no PAW file of Eu, Gd or Yb with 4f in the core, so VASP calculated these cells. The undoped ones are our DFT code's. The blank's layer has as many cations as this one. What HSE06 adds to the blank is taken from a blank with eight. No cell was tested for whether bonds still join the silica to the hafnia.", "check_against_measurements": "At this dose the method failed its check. With La, Al and Y, mean shifts from the blank were 0.165 V off, where predicting no shift gives 0.166, though the three came out in the measured order. From the stack with no layer, which wasn't the check's zero, they were 0.05 V off. The measured values were interpolated or scaled from other doses, and the other elements and quantities are unchecked at this one. No measured shift was compared for P. No measured shift was compared for Yb.", "limits": "There is no silicon channel, gate metal or fixed charge, and the layer was put at the interface by hand. The potentials have no explicit long-range electrostatics. PET-MAD's energies favour large dipoles more than r²SCAN's do, so it probably exaggerates differences between layers. The slab's free faces can set its gap. The melt's height is fixed by an assumed volume for each oxide, which the added thickness mostly repeats.", "note": "This is one small glass. Its step scatters from glass to glass by 0.6 to 1.2 V, depending on the layer, so only the mean of many is a prediction. A state's shares are of its weight inside VASP's PAW spheres, and another division would give other shares.", "zero_of_the_shifts": "The blank only adds HfO₂ to HfO₂, which should shift nothing, yet its vacuum step lies 0.21 ± 0.05 V from that of the stack with no layer, for an unknown cause. So the zero of these shifts is unsure by about that much, and those from the blank were mostly more negative than the measured ones. This layer's mean shift is negative from the blank and positive from the stack with no layer, so the calculation doesn't show which way it moves a threshold.", "threshold_shift_of_all_cells_V": {"mean": -0.205, "standard_error": 0.078, "cells": 126, "mean_from_the_stack_with_no_layer": 0.014}, "r2SCAN": {"vacuum_step_hafnia_less_silica_eV": -2.67, "slab_gap_eV": 1.869, "highest_filled_state_shares": {"Si": 0.04, "O": 0.96, "Hf": 0.0, "Yb": 0.0, "P": 0.0}, "lowest_empty_state_shares": {"Si": 0.0, "O": 0.14, "Hf": 0.86, "Yb": 0.0, "P": 0.0}, "threshold_shift_V": 0.455, "largest_force_left_eV_per_angstrom": 0.225, "dopants": {"P": {"effective_coordination_number": 3.98, "oxygen_bond_angstrom": 1.524, "share_of_its_oxygens_on_Si": 0.62, "share_of_its_oxygens_on_Hf": 0.38}, "Yb": {"effective_coordination_number": 4.14, "oxygen_bond_angstrom": 2.121, "share_of_its_oxygens_on_Si": 1.0, "share_of_its_oxygens_on_Hf": 0.0}}, "Si_O_Si_bridges": 41, "oxygens_on_one_Si": 14, "O_O_bonds": 0}, "structure_from_the_learned_potentials": {"cell_angstrom": [10.5, 10.5, 28.0], "elements": "Si O Si Si Si O O Si O O Si O O O O O Si O Si O O O O Si O Si Si O O O O Si O O O Si Si Si O O O Si Si Si Si O Si O O O O O O Si O O Si O O O O O O O O O Si O O Si O O Hf Hf O O O O Hf O Hf O O O O O O O Hf O O O O Hf Hf O O O Hf Hf O O Hf Hf O O O Hf O O O O O O O Hf Hf O Hf O O O O O O O O Hf O Hf O Hf Hf O O Hf O Hf O Hf O Hf Hf O O Yb O O O O O P O Yb P O", "tags": "000101000001100001110101011000110100001110110110101011000011010011101011212221211122111211212222122122212211221122212211112211121211211221221111111111111111", "positions_angstrom": [[4.517, 4.554, 6.075], [3.075, 4.313, 6.768], [4.161, 9.939, 6.092], [6.848, 9.969, 12.402], [8.043, 7.101, 6.158], [4.352, 0.522, 10.099], [4.951, 3.144, 5.419], [3.866, 0.668, 8.573], [1.1, 3.578, 8.435], [8.564, 9.489, 8.524], [5.426, 1.963, 6.436], [9.522, 10.49, 10.77], [1.96, 3.099, 17.406], [9.339, 2.092, 8.163], [1.422, 2.11, 6.328], [8.844, 5.83, 5.561], [1.598, 0.598, 6.909], [5.352, 0.159, 12.29], [2.664, 2.365, 12.611], [7.252, 0.994, 9.667], [9.036, 8.365, 6.22], [5.075, 5.269, 11.948], [6.899, 2.22, 7.001], [6.871, 7.576, 14.1], [2.257, 0.732, 8.387], [5.569, 4.743, 10.465], [8.143, 10.194, 9.91], [7.51, 6.721, 7.656], [4.508, 1.939, 7.79], [8.569, 0.456, 6.267], [1.11, 8.333, 12.639], [0.561, 9.059, 13.944], [5.689, 4.797, 7.182], [2.018, 6.725, 10.626], [2.621, 10.382, 5.873], [6.006, 6.187, 7.954], [9.541, 4.578, 6.277], [8.461, 1.982, 6.782], [4.775, 3.41, 10.101], [5.675, 6.033, 9.511], [7.782, 0.834, 12.509], [9.264, 9.726, 7.056], [5.062, 4.241, 13.21], [2.341, 7.601, 11.838], [1.624, 3.633, 6.882], [1.747, 3.332, 11.735], [9.418, 0.56, 12.282], [5.227, 0.574, 5.621], [7.261, 9.255, 10.998], [0.638, 4.596, 6.018], [10.007, 4.495, 12.782], [5.017, 7.252, 7.234], [9.855, 10.029, 13.444], [3.918, 10.34, 11.53], [9.304, 4.631, 7.91], [4.519, 5.859, 5.084], [5.155, 7.275, 5.607], [0.322, 10.137, 7.101], [7.368, 7.196, 15.559], [2.794, 0.858, 12.067], [6.736, 7.377, 5.223], [3.007, 6.733, 13.139], [4.384, 8.617, 5.186], [4.37, 9.854, 7.732], [0.211, 8.13, 15.201], [9.884, 3.521, 10.384], [0.12, 3.396, 11.837], [8.979, 3.137, 5.76], [3.472, 8.832, 11.596], [10.008, 3.449, 8.796], [4.142, 2.935, 12.885], [7.091, 4.119, 10.732], [3.69, 2.953, 21.396], [2.048, 4.559, 18.834], [8.934, 1.542, 20.91], [3.693, 1.581, 22.87], [1.943, 4.071, 21.093], [3.687, 8.56, 19.298], [0.192, 2.956, 21.391], [7.542, 6.74, 12.952], [5.429, 9.951, 18.829], [3.288, 7.035, 15.591], [5.439, 1.542, 20.91], [3.688, 6.84, 22.841], [1.785, 10.135, 14.404], [9.468, 6.139, 17.684], [7.168, 3.346, 19.316], [1.946, 9.327, 21.082], [5.439, 4.767, 18.798], [5.381, 8.613, 17.364], [7.191, 4.401, 22.914], [0.172, 3.648, 19.232], [3.688, 4.398, 22.916], [0.194, 8.211, 21.362], [5.439, 5.549, 22.48], [8.939, 4.068, 21.099], [5.576, 0.866, 17.283], [3.697, 9.637, 22.9], [8.944, 0.286, 22.488], [0.194, 7.65, 17.148], [5.439, 4.069, 21.104], [0.193, 4.401, 22.908], [7.194, 8.207, 21.366], [3.898, 2.091, 17.498], [0.19, 6.841, 22.834], [5.436, 6.796, 20.888], [3.556, 0.551, 18.748], [8.847, 4.753, 18.892], [5.448, 9.325, 21.085], [1.943, 6.8, 20.884], [7.176, 0.542, 19.169], [4.375, 5.104, 14.44], [7.188, 1.583, 22.871], [0.195, 9.638, 22.9], [0.193, 1.582, 22.861], [8.926, 9.95, 18.826], [3.695, 8.208, 21.363], [7.188, 6.841, 22.842], [7.177, 2.02, 17.778], [1.666, 6.176, 17.68], [5.338, 6.139, 17.288], [8.828, 0.929, 17.34], [8.935, 6.797, 20.884], [7.198, 9.638, 22.905], [8.832, 3.418, 17.361], [3.741, 3.282, 19.238], [0.174, 8.587, 19.22], [1.942, 5.549, 22.472], [7.175, 8.592, 19.248], [7.188, 2.954, 21.397], [0.365, 0.645, 18.765], [7.064, 7.382, 17.494], [8.941, 5.548, 22.474], [2.0, 8.78, 17.338], [7.168, 5.842, 18.897], [5.446, 0.286, 22.489], [1.947, 1.544, 20.908], [10.489, 2.193, 17.546], [8.943, 9.326, 21.082], [1.946, 0.287, 22.486], [3.684, 5.756, 19.065], [1.932, 9.846, 18.983], [3.622, 7.258, 17.622], [5.2, 7.454, 14.046], [3.142, 1.074, 15.887], [6.155, 2.097, 10.958], [7.004, 9.16, 13.754], [0.594, 1.254, 15.869], [8.869, 8.679, 17.331], [10.201, 1.93, 12.433], [5.505, 3.37, 17.305], [1.864, 1.011, 15.078], [6.526, 3.67, 13.461], [8.009, 4.851, 12.499], [3.951, 6.613, 14.312], [1.928, 2.178, 14.066]]}, "structure_after_r2SCAN": {"cell_angstrom": [10.5, 10.5, 28.0], "elements": "Si O Si Si Si O O Si O O Si O O O O O Si O Si O O O O Si O Si Si O O O O Si O O O Si Si Si O O O Si Si Si Si O Si O O O O O O Si O O Si O O O O O O O O O Si O O Si O O Hf Hf O O O O Hf O Hf O O O O O O O Hf O O O O Hf Hf O O O Hf Hf O O Hf Hf O O O Hf O O O O O O O Hf Hf O Hf O O O O O O O O Hf O Hf O Hf Hf O O Hf O Hf O Hf O Hf Hf O O Yb O O O O O P O Yb P O", "tags": "000101000001100001110101011000110100001110110110101011000011010011101011212221211122111211212222122122212211221122212211112211121211211221221111111111111111", "positions_angstrom": [[4.517, 4.554, 6.075], [3.075, 4.313, 6.768], [4.161, 9.939, 6.092], [6.846, 10.18, 12.407], [8.043, 7.101, 6.158], [4.279, 0.628, 10.125], [4.951, 3.144, 5.419], [3.866, 0.668, 8.573], [1.1, 3.578, 8.435], [8.564, 9.489, 8.524], [5.426, 1.963, 6.436], [9.516, 10.598, 10.776], [1.765, 3.794, 17.702], [9.339, 2.092, 8.163], [1.422, 2.11, 6.328], [8.844, 5.83, 5.561], [1.598, 0.598, 6.909], [5.379, 0.414, 12.258], [2.686, 2.695, 12.721], [7.227, 1.0, 9.598], [9.036, 8.365, 6.22], [5.133, 5.516, 12.112], [6.899, 2.22, 7.001], [6.822, 7.942, 14.386], [2.257, 0.732, 8.387], [5.548, 4.888, 10.632], [8.156, 10.234, 9.899], [7.51, 6.721, 7.656], [4.508, 1.939, 7.79], [8.569, 0.456, 6.267], [1.229, 8.793, 13.089], [0.439, 9.513, 14.245], [5.689, 4.797, 7.182], [1.746, 7.106, 10.976], [2.621, 10.382, 5.873], [6.006, 6.187, 7.954], [9.541, 4.578, 6.277], [8.461, 1.982, 6.782], [4.712, 3.588, 10.244], [5.729, 6.059, 9.539], [7.769, 1.067, 12.422], [9.264, 9.726, 7.056], [5.056, 4.572, 13.456], [2.254, 7.94, 12.138], [1.624, 3.633, 6.882], [1.74, 3.583, 11.791], [9.407, 0.737, 12.262], [5.227, 0.574, 5.621], [7.284, 9.365, 11.066], [0.638, 4.596, 6.018], [9.926, 4.59, 12.811], [5.017, 7.252, 7.234], [9.702, 10.275, 13.529], [3.888, 10.586, 11.622], [9.304, 4.631, 7.91], [4.519, 5.859, 5.084], [5.155, 7.275, 5.607], [0.322, 10.137, 7.101], [7.236, 7.84, 15.919], [2.868, 1.168, 12.234], [6.736, 7.377, 5.223], [2.984, 7.04, 13.385], [4.384, 8.617, 5.186], [4.37, 9.854, 7.732], [0.033, 8.627, 15.523], [9.886, 3.578, 10.381], [0.104, 3.545, 11.841], [8.979, 3.137, 5.76], [3.446, 9.092, 11.815], [10.008, 3.449, 8.796], [4.134, 3.282, 13.093], [7.032, 4.197, 10.993], [3.492, 3.708, 21.666], [1.844, 5.239, 19.113], [8.736, 2.297, 21.181], [3.494, 2.336, 23.141], [1.745, 4.826, 21.364], [3.492, 9.233, 19.566], [-0.006, 3.711, 21.662], [7.59, 6.957, 13.428], [5.234, 10.614, 19.076], [3.23, 7.395, 15.854], [5.241, 2.297, 21.18], [3.49, 7.596, 23.112], [1.461, 10.728, 14.818], [9.15, 6.882, 18.017], [6.974, 4.002, 19.587], [1.748, 10.083, 21.352], [5.237, 5.429, 19.082], [5.204, 9.253, 17.656], [6.993, 5.156, 23.185], [-0.036, 4.347, 19.506], [3.489, 5.154, 23.187], [-0.004, 8.966, 21.633], [5.241, 6.304, 22.75], [8.741, 4.823, 21.37], [5.346, 1.538, 17.582], [3.499, 10.392, 23.171], [8.746, 1.041, 22.758], [-0.011, 8.296, 17.466], [5.241, 4.824, 21.375], [-0.005, 5.156, 23.179], [6.996, 8.962, 21.637], [3.664, 2.751, 17.808], [-0.008, 7.596, 23.104], [5.238, 7.551, 21.158], [3.358, 1.226, 19.063], [8.629, 5.403, 19.168], [5.25, 10.08, 21.355], [1.745, 7.556, 21.154], [6.974, 1.226, 19.414], [4.294, 5.436, 14.662], [6.99, 2.338, 23.142], [-0.003, 10.394, 23.171], [-0.005, 2.337, 23.132], [8.746, 10.672, 19.089], [3.497, 8.963, 21.634], [6.99, 7.596, 23.113], [6.96, 2.695, 18.03], [1.415, 6.837, 17.992], [5.214, 6.807, 17.615], [8.642, 1.642, 17.638], [8.737, 7.552, 21.155], [7.0, 10.393, 23.176], [8.626, 4.113, 17.628], [3.534, 3.975, 19.534], [-0.008, 9.303, 19.509], [1.744, 6.304, 22.743], [6.998, 9.29, 19.532], [6.99, 3.71, 21.668], [0.234, 1.333, 18.942], [6.95, 8.015, 17.838], [8.742, 6.304, 22.745], [1.829, 9.396, 17.6], [6.964, 6.489, 19.27], [5.248, 1.042, 22.759], [1.749, 2.3, 21.179], [10.292, 2.898, 17.765], [8.745, 10.081, 21.353], [1.748, 1.042, 22.757], [3.484, 6.439, 19.293], [1.756, 10.491, 19.221], [3.471, 7.905, 17.854], [5.161, 7.757, 14.309], [2.816, 1.712, 16.261], [6.151, 2.182, 10.832], [6.928, 9.461, 13.811], [0.341, 2.131, 16.0], [8.705, 9.408, 17.621], [10.292, 2.039, 12.416], [5.271, 4.026, 17.615], [1.621, 1.655, 15.325], [6.504, 4.106, 13.912], [7.948, 5.097, 12.717], [3.896, 6.944, 14.574], [1.896, 2.616, 14.166]]}, "run_times": ["melt and quench of 2 cells with the learned potential PET-MAD, 64 runs (156 atoms): 1,892 to 5,159 s each on 4 vCPUs (AMD EPYC, Intel Xeon).", "r²SCAN relaxation in VASP, 128 runs (156 atoms): 728 to 9,802 s each on 16 vCPUs (AMD EPYC, Intel Xeon).", "HSE06 single point in VASP, 4 runs (156 atoms): 1,035 to 1,265 s each on 16 vCPUs (AMD EPYC, Intel Xeon)."]}